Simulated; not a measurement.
{"formula": "Ba2InUO6", "space_group": "I4/m", "property": "magnetic ordering temperature, exchange couplings and magnons", "method": {"name": "r²SCAN+U (U = 1 eV on uranium) fit to collinear orders' energies, with a classical Monte Carlo", "program": "The DFT code and UppASD 6.0.2", "known_error": "Our tests had too few crystals with such spins to give its error."}, "notes": ["The couplings are from the energies of collinear orders, with the relaxed crystal held. 14 runs were made, in cells of up to 40 atoms. The k-meshes have 16 to 36 points.", "The Curie–Weiss temperature is much rougher than an ordering temperature, and can have the wrong sign where couplings compete.", "With the same couplings, quantum spins S would have mean-field and Curie–Weiss temperatures (S + 1)/S times as large as these classical ones.", "With a U the couplings and magnons may still be too strong. Classical spins order too low, which can hide that in the temperature.", "The remaining notes are on the crystal's structure and ground state.", "The ground state's moments on uranium are the spins alone, without the orbital moments that spin–orbit coupling brings. The real moments on uranium, and their order, may be quite different, or they may vanish.", "In our tests on UO₂, CeO₂ and CeF₃, the gap in r²SCAN+U was about 1 to 3 eV too narrow (against the measured gaps in Chen and Kaltsoyannis, J. Phys. Chem. C 126, 11426, 2022; Lukens et al., Chemical Science, 2023; and Itoh et al., Journal of Luminescence, 2009).", "With spin–orbit coupling a gap in r²SCAN+U is usually too narrow, so it needn't be nearer the real one than the gap without.", "r²SCAN+U can choose the wrong magnetic order, or give one to a crystal that really has none."], "caution": "Some of these results are doubtful; see the notes after them.", "values": {"neel_temperature_K": null}, "structure": {"cell": {"a": 6.041, "c": 8.636}, "sites": [["Ba", "4d", 0, 0.5, 0.25], ["In", "2a", 0, 0, 0], ["U", "2b", 0, 0, 0.5], ["O", "4e", 0, 0, 0.2516], ["O", "8h", 0.2144, 0.2888, 0]], "relaxed_in": "r²SCAN+U (U = 1 eV on uranium)", "starting_structure": "a calculated one from the Alexandria database"}, "ground_state": {"method": "r²SCAN+U", "program": "dft", "energy_above_hull_meV_per_atom": 0, "magnetic_order": "antiferromagnetic"}, "notes_on_the_results": {"notes": ["Because of the f moments of U, none of the figures below is given as a value.", "They are fitted to E = −Σ J e·e over pairs of unit vectors, so a positive J favours parallel spins. There are 4 couplings, out to 8.6 Å, which take in those of longer bonds. The fit misses the energies by 0.00 meV per spin, where those energies span 1.2 meV per spin. The spins are U 1.0 μB, by the orders' net moments. Spin–orbit coupling is left out, and the functional describes the f moments of U badly, so what follows may be far from the truth.", "The chief couplings in meV, each with the first atom's number of such neighbours and how their spins lie: U–U −0.11 (4 at 6.04 Å, parallel), −0.15 (8 at 6.07 Å, opposed), 0.00 (4 at 8.54 Å, parallel), +0.01 (2 at 8.64 Å, parallel).", "All of one atom's couplings add up to: U +0.74 meV. In such a sum each counts as positive where it favours this order. In the model, parallel spins lie 1.2 meV per spin above this order, with the structure held.", "In the model this order is stable against every small turn, so no spiral, canting or other order lies lower.", "In a classical Monte Carlo (UppASD) it orders at 1.8 K, against 2.9 K in mean field. Couplings that oppose this order cancel 38% of those that favour it. The Monte Carlo's figure is sensitive to errors in that share. The Curie–Weiss temperature is −6.2 K for these classical spins.", "Magnons, by UppASD's linear spin-wave theory without anisotropy: their band is 2.4 meV wide, and long waves travel at 1.6 km/s in the fastest direction and 0.57 in the slowest."]}, "run_times": {"this_property": ["r²SCAN+U single point, 4 runs (20 atoms, spin-polarised): from 44 s (36 k-points) to 79 s (32 k-points) on 4 vCPUs (Intel Xeon), summing to 4.2 min.", "r²SCAN+U single point, 10 runs (spin-polarised): from 24 s (20 atoms, 32 k-points) to 61 s (40 atoms, 16 k-points) on 16 vCPUs (Intel Xeon), summing to 6.7 min.", "UppASD, classical Heisenberg Monte Carlo temperature scan with the model's ground state and spin waves (2 spins and 18 couplings per cell, supercells of some thousands of spins): 20 s on 16 vCPUs (AMD EPYC).", "Together these used 2.2 vCPU-hours."]}}